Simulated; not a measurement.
{"material": "amorphous SiO₂/largely crystalline HfO₂ with an oxide layer of 75% Ti and 25% Lu", "family": "dipole layers between amorphous silica and largely crystalline hafnia", "design": {"dopant": "Ti", "codopant": "Lu", "share": 25}, "added_cations_1e14_per_cm2": {"Lu": 1.81, "Ti": 5.44}, "method": "Learned potentials made this structure. NEP89 quenched the two films, and PET-MAD relaxed them, and then, with every mass set to 25 u, melted the middle of the stack at 5000 K, held it at 3200 K for 4.5 ps, cooled it to 1400 K in 9 ps and then to 100 K, and relaxed it. r²SCAN at 500 eV (PAW, Γ point, dipole correction) then relaxed it for up to 12 steps, towards 0.12 eV/Å. Atoms tagged 0 stayed where the potentials put them, and those tagged 2 moved as one body. The undoped stacks' and crystalline oxides' values were calculated beforehand in the DFT code, with the same PAW files. A threshold shift is the vacuum step of a blank, which is the same stack with a layer of HfO₂, less this stack's.", "check_against_measurements": "This method missed its check: for six elements, differences between mean shifts were 0.32 V off, where 0.25 was allowed and predicting no change gives 0.44. That supports a large change's direction, and not its size. The other quantities are unchecked. No measured shift was compared for Lu. Measured with Ti alone, in other stacks: about +0.25 V for 1 nm of its oxide (Maeng et al., Applied Physics Letters 96, 082905, 2010).", "limits": "There is no silicon channel, gate metal or fixed charge, and the layer was put at the interface by hand. The potentials have no explicit long-range electrostatics. PET-MAD's energies favour large dipoles more than r²SCAN's do, so it probably exaggerates differences between layers. The slab's free faces can set its gap. The melt's height is fixed by an assumed volume for each oxide, which the added thickness mostly repeats.", "note": "This is one small glass. Its step scatters from glass to glass by 0.6 to 1.2 V, depending on the layer, so only the mean of many is a prediction. A state's shares are as the DFT code divides it among the atoms, and another division would give other shares.", "zero_of_the_shifts": "The blank only adds HfO₂ to HfO₂, which should shift nothing, yet its vacuum step lies 0.26 ± 0.05 V from that of the stack with no layer, for an unknown cause. So the zero of these shifts is unsure by about that much, and those from the blank were mostly more negative than the measured ones. This layer's mean shift is negative from the blank and positive from the stack with no layer, so the calculation doesn't show which way it moves a threshold.", "threshold_shift_of_all_cells_V": {"mean": -0.099, "standard_error": 0.064, "cells": 126, "mean_from_the_stack_with_no_layer": 0.167}, "r2SCAN": {"vacuum_step_hafnia_less_silica_eV": -1.383, "slab_gap_eV": 3.055, "highest_filled_state_shares": {"O": 0.95, "Si": 0.0, "Hf": 0.05, "Ti": 0.0, "Lu": 0.0}, "lowest_empty_state_shares": {"O": 0.21, "Si": 0.0, "Hf": 0.01, "Ti": 0.77, "Lu": 0.0}, "threshold_shift_V": 0.107, "largest_force_left_eV_per_angstrom": 0.067, "dopants": {"Lu": {"effective_coordination_number": 4.42, "oxygen_bond_angstrom": 2.149, "share_of_its_oxygens_on_Si": 0.56, "share_of_its_oxygens_on_Hf": 0.67}, "Ti": {"effective_coordination_number": 4.57, "oxygen_bond_angstrom": 1.888, "share_of_its_oxygens_on_Si": 0.25, "share_of_its_oxygens_on_Hf": 0.79}}, "Si_O_Si_bridges": 42, "oxygens_on_one_Si": 12, "O_O_bonds": 0}, "structure_from_the_learned_potentials": {"cell_angstrom": [10.5, 10.5, 29.0], "elements": "O O O O O O Si O Si Si Si O O O O O Si Si Si O O O O O O Si Si Si O O O Si O O O O Si O O O O Si O O O O Si Si O O Si Si O O Si O O O O O Si Si Si Si O O O Si O O O Si O O Hf O O Hf Hf Hf O O O Hf O O O O Hf O O O Hf O O Hf O O O O Hf O Hf O O Hf O O O O O O Hf Hf Hf O Hf Hf O O O Hf Hf O Hf O O O Hf O Hf O O O O O O O O Hf Hf O O Hf O Ti Ti O O O Ti O Ti O O Lu Ti O O Ti O O O O O O Lu", "tags": "01000110010010111010110110011101111010000110111101110000110000011010101022221112112112212212212122211122122221112211111112221112121121212122221111111111111111111111111", "positions_angstrom": [[2.609, 7.785, 8.265], [8.155, 3.739, 10.999], [5.663, 5.964, 8.482], [4.306, 8.141, 6.317], [8.296, 1.01, 6.154], [3.678, 7.216, 11.56], [7.799, 8.84, 10.479], [8.242, 5.737, 7.477], [5.286, 4.387, 8.416], [9.578, 3.829, 11.805], [10.488, 8.053, 6.431], [6.395, 3.799, 7.407], [1.549, 6.48, 13.006], [2.153, 3.563, 5.697], [5.648, 3.72, 9.818], [1.171, 9.763, 9.475], [4.387, 3.732, 12.789], [8.825, 5.439, 5.991], [1.278, 8.167, 9.114], [3.838, 4.085, 7.754], [3.355, 3.315, 11.639], [6.478, 5.636, 11.432], [0.274, 1.742, 5.987], [4.506, 1.195, 10.076], [1.873, 9.795, 18.118], [6.728, 1.001, 6.484], [0.624, 3.317, 6.231], [0.227, 7.137, 16.559], [7.748, 7.415, 9.65], [6.632, 9.963, 10.198], [6.477, 1.127, 8.112], [5.611, 0.306, 9.243], [4.73, 5.168, 13.464], [2.059, 9.015, 12.488], [9.112, 9.867, 18.073], [6.797, 8.0, 7.501], [0.714, 3.018, 9.39], [1.538, 8.068, 5.913], [9.853, 0.628, 8.181], [2.889, 5.972, 6.242], [6.051, 10.086, 6.06], [2.146, 7.497, 11.891], [2.284, 2.575, 9.46], [4.785, 4.361, 5.337], [1.39, 4.127, 14.351], [0.187, 4.024, 10.577], [3.173, 1.969, 10.674], [10.31, 0.141, 9.623], [9.567, 6.902, 5.693], [9.871, 5.053, 12.844], [2.566, 10.489, 12.874], [0.619, 5.449, 13.861], [9.976, 4.324, 5.661], [4.895, 9.647, 8.381], [7.15, 6.618, 8.294], [6.222, 2.207, 5.5], [3.876, 5.006, 16.12], [1.24, 7.384, 10.522], [7.487, 4.775, 5.228], [0.604, 3.731, 7.785], [3.409, 4.463, 6.22], [5.507, 8.925, 7.063], [6.265, 3.812, 5.786], [6.586, 4.101, 11.105], [4.163, 0.247, 13.136], [0.049, 7.833, 8.083], [0.019, 1.671, 10.134], [2.859, 7.511, 6.681], [0.108, 6.199, 15.228], [9.984, 9.557, 6.082], [7.524, 8.413, 12.061], [9.77, 0.587, 6.574], [8.881, 3.569, 21.758], [1.888, 8.82, 21.765], [7.132, 10.234, 22.243], [3.632, 1.174, 23.772], [2.141, 4.21, 17.81], [3.473, 0.678, 18.519], [1.991, 3.492, 19.657], [5.383, 2.321, 23.346], [2.948, 1.243, 16.603], [9.046, 10.379, 14.026], [3.637, 8.865, 23.723], [5.372, 9.096, 16.076], [5.746, 8.519, 14.054], [1.885, 6.098, 21.955], [7.134, 6.425, 23.768], [1.586, 6.882, 17.468], [7.133, 4.984, 22.242], [1.884, 3.57, 21.761], [6.838, 5.844, 15.717], [5.387, 3.567, 21.759], [3.633, 10.233, 22.247], [7.111, 9.832, 20.149], [8.883, 8.818, 21.762], [7.321, 6.273, 17.623], [0.135, 6.424, 23.77], [5.382, 0.847, 21.958], [7.134, 1.175, 23.768], [0.361, 0.747, 16.651], [9.286, 10.032, 16.061], [8.402, 1.504, 15.991], [8.883, 2.322, 23.343], [3.635, 3.616, 23.717], [5.438, 5.272, 18.273], [1.886, 7.569, 23.348], [1.884, 0.848, 21.957], [0.133, 1.176, 23.77], [3.636, 6.423, 23.768], [6.911, 0.611, 13.15], [6.873, 2.864, 14.407], [3.543, 4.844, 20.012], [0.134, 10.235, 22.246], [3.634, 4.984, 22.242], [8.928, 8.619, 19.667], [0.116, 7.545, 19.792], [5.639, 4.413, 15.332], [3.399, 5.851, 17.969], [7.212, 4.781, 20.192], [8.226, 4.296, 17.735], [0.363, 8.706, 15.973], [5.384, 7.57, 23.344], [1.884, 2.321, 23.346], [0.133, 8.866, 23.721], [5.549, 8.715, 19.465], [3.989, 2.409, 19.352], [0.177, 4.435, 20.047], [8.884, 0.845, 21.955], [1.848, 8.458, 19.627], [5.382, 8.818, 21.759], [5.488, 3.758, 19.584], [7.005, 2.415, 19.142], [5.384, 6.096, 21.953], [0.114, 10.093, 20.137], [7.131, 8.867, 23.718], [4.148, 2.884, 14.215], [7.134, 3.618, 23.72], [5.136, 10.098, 18.001], [0.131, 3.617, 23.717], [0.134, 4.985, 22.243], [8.884, 7.57, 23.347], [8.885, 6.097, 21.956], [3.639, 9.932, 20.144], [8.852, 3.682, 19.667], [3.376, 9.047, 15.859], [7.538, 2.563, 17.36], [0.112, 0.655, 18.535], [7.314, 7.421, 19.367], [5.798, 3.14, 12.2], [9.466, 2.07, 18.671], [5.355, 1.325, 14.0], [5.756, 7.709, 17.462], [1.981, 10.195, 15.987], [9.202, 9.68, 10.345], [3.61, 7.483, 19.242], [2.513, 3.3, 15.839], [7.394, 9.381, 13.681], [5.917, 3.062, 16.853], [1.8, 0.365, 14.262], [8.287, 1.742, 14.022], [2.295, 0.964, 11.594], [5.522, 0.568, 15.518], [9.254, 7.041, 17.332], [9.422, 2.539, 12.85], [7.526, 9.099, 15.621], [1.598, 1.632, 19.155], [5.444, 7.023, 12.49]]}, "structure_after_r2SCAN": {"cell_angstrom": [10.5, 10.5, 29.0], "elements": "O O O O O O Si O Si Si Si O O O O O Si Si Si O O O O O O Si Si Si O O O Si O O O O Si O O O O Si O O O O Si Si O O Si Si O O Si O O O O O Si Si Si Si O O O Si O O O Si O O Hf O O Hf Hf Hf O O O Hf O O O O Hf O O O Hf O O Hf O O O O Hf O Hf O O Hf O O O O O O Hf Hf Hf O Hf Hf O O O Hf Hf O Hf O O O Hf O Hf O O O O O O O O Hf Hf O O Hf O Ti Ti O O O Ti O Ti O O Lu Ti O O Ti O O O O O O Lu", "tags": "01000110010010111010110110011101111010000110111101110000110000011010101022221112112112212212212122211122122221112211111112221112121121212122221111111111111111111111111", "positions_angstrom": [[2.609, 7.785, 8.265], [8.32, 3.614, 10.985], [5.663, 5.964, 8.482], [4.306, 8.141, 6.317], [8.296, 1.01, 6.154], [3.842, 7.047, 11.407], [7.892, 8.824, 10.411], [8.242, 5.737, 7.477], [5.286, 4.387, 8.416], [9.762, 3.774, 11.759], [10.488, 8.053, 6.431], [6.395, 3.799, 7.407], [1.755, 6.392, 12.92], [2.153, 3.563, 5.697], [5.738, 3.706, 9.792], [1.215, 9.76, 9.445], [4.561, 3.641, 12.725], [8.825, 5.439, 5.991], [1.287, 8.161, 9.106], [3.838, 4.085, 7.754], [3.486, 3.267, 11.606], [6.706, 5.548, 11.377], [0.274, 1.742, 5.987], [4.593, 1.183, 10.067], [2.283, 9.643, 17.935], [6.728, 1.001, 6.484], [0.624, 3.317, 6.231], [0.611, 7.014, 16.461], [7.817, 7.404, 9.6], [6.694, 9.915, 10.16], [6.477, 1.127, 8.112], [5.658, 0.275, 9.236], [4.945, 5.071, 13.383], [2.337, 8.914, 12.37], [9.53, 9.718, 17.899], [6.797, 8.0, 7.501], [0.808, 3.016, 9.353], [1.538, 8.068, 5.913], [9.853, 0.628, 8.181], [2.889, 5.972, 6.242], [6.051, 10.086, 6.06], [2.33, 7.392, 11.786], [2.372, 2.553, 9.418], [4.785, 4.361, 5.337], [1.702, 4.002, 14.184], [0.334, 4.045, 10.529], [3.253, 1.943, 10.634], [10.372, 0.156, 9.601], [9.567, 6.902, 5.693], [10.058, 4.965, 12.838], [2.798, 10.397, 12.752], [0.88, 5.324, 13.773], [9.976, 4.324, 5.661], [4.895, 9.647, 8.381], [7.15, 6.618, 8.294], [6.222, 2.207, 5.5], [4.24, 4.819, 16.003], [1.31, 7.354, 10.499], [7.487, 4.775, 5.228], [0.604, 3.731, 7.785], [3.409, 4.463, 6.22], [5.507, 8.925, 7.063], [6.265, 3.812, 5.786], [6.753, 4.012, 11.041], [4.408, 0.155, 12.938], [0.049, 7.833, 8.083], [0.113, 1.681, 10.099], [2.859, 7.511, 6.681], [0.435, 6.031, 15.18], [9.984, 9.557, 6.082], [7.702, 8.322, 11.967], [9.77, 0.587, 6.574], [9.335, 3.359, 21.569], [2.342, 8.61, 21.576], [7.586, 10.024, 22.054], [4.086, 0.964, 23.583], [2.495, 4.076, 17.667], [3.884, 0.521, 18.357], [2.424, 3.308, 19.486], [5.837, 2.111, 23.157], [3.335, 1.088, 16.454], [9.354, 10.227, 13.861], [4.091, 8.655, 23.534], [5.744, 8.976, 15.954], [6.044, 8.397, 13.957], [2.339, 5.888, 21.766], [7.588, 6.215, 23.578], [1.983, 6.775, 17.35], [7.587, 4.774, 22.053], [2.338, 3.36, 21.572], [7.19, 5.701, 15.559], [5.84, 3.357, 21.57], [4.087, 10.023, 22.058], [7.553, 9.654, 19.956], [9.337, 8.608, 21.572], [7.689, 6.12, 17.468], [0.589, 6.215, 23.581], [5.836, 0.637, 21.769], [7.588, 0.965, 23.579], [0.738, 0.608, 16.497], [9.668, 9.891, 15.882], [8.789, 1.365, 15.813], [9.336, 2.112, 23.154], [4.089, 3.406, 23.528], [5.861, 5.116, 18.106], [2.34, 7.359, 23.158], [2.338, 0.638, 21.768], [0.587, 0.966, 23.581], [4.089, 6.213, 23.579], [7.228, 0.506, 12.963], [7.218, 2.755, 14.246], [3.982, 4.662, 19.826], [0.588, 10.025, 22.057], [4.088, 4.774, 22.052], [9.364, 8.411, 19.456], [0.547, 7.348, 19.652], [5.994, 4.269, 15.189], [3.803, 5.688, 17.834], [7.651, 4.602, 20.002], [8.661, 4.161, 17.556], [0.746, 8.559, 15.821], [5.838, 7.36, 23.154], [2.338, 2.111, 23.156], [0.587, 8.656, 23.532], [5.973, 8.567, 19.297], [4.42, 2.248, 19.162], [0.623, 4.264, 19.884], [9.337, 0.635, 21.766], [2.254, 8.279, 19.441], [5.836, 8.609, 21.57], [5.93, 3.585, 19.395], [7.457, 2.258, 18.957], [5.838, 5.886, 21.764], [0.557, 9.886, 19.945], [7.585, 8.657, 23.529], [4.433, 2.746, 14.126], [7.588, 3.408, 23.53], [5.562, 9.976, 17.829], [0.585, 3.407, 23.528], [0.587, 4.775, 22.054], [9.338, 7.36, 23.157], [9.338, 5.887, 21.767], [4.08, 9.756, 19.956], [9.307, 3.527, 19.481], [3.754, 8.888, 15.691], [7.958, 2.438, 17.182], [0.526, 0.488, 18.36], [7.707, 7.248, 19.208], [5.963, 3.031, 12.123], [9.907, 1.926, 18.485], [5.646, 1.196, 13.782], [6.129, 7.559, 17.313], [2.372, 10.029, 15.856], [9.27, 9.691, 10.32], [4.027, 7.31, 19.092], [2.806, 3.151, 15.703], [7.683, 9.281, 13.564], [6.322, 2.92, 16.706], [2.086, 0.244, 14.166], [8.604, 1.611, 13.867], [2.403, 0.912, 11.545], [5.874, 0.44, 15.296], [9.648, 6.958, 17.262], [9.746, 2.439, 12.745], [7.871, 8.985, 15.507], [2.023, 1.454, 19.008], [5.614, 6.932, 12.396]]}, "run_times": ["melt and quench of 2 cells with the learned potential PET-MAD, 64 runs (167 atoms): 2,076 to 5,847 s each on 4 vCPUs (AMD EPYC, Intel Xeon).", "r²SCAN relaxation, 128 runs (167 atoms): 122 to 1,165 s each on 16 vCPUs (AMD EPYC, Intel Xeon).", "HSE06 single point, 4 runs (167 atoms): 754 to 1,381 s each on 16 vCPUs (Intel Xeon)."]}